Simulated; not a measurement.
{"formula": "Na2CaNpTe4", "space_group": "P2/m", "property": "magnetic ground state among collinear orders", "method": {"name": "r²SCAN+rVV10", "program": "dft", "known_error": "On compounds of Ce, Yb and the actinides in our tests, it told rightly whether a magnet has a net moment or is an antiferromagnet in 29 of 41, and gave moments to 30 of 43 that have no magnetic order."}, "notes": ["The moments are spins alone, and a site's is that within a sphere whose radius is about 0.4 of its atom's shortest bond.", "A label such as Te1 counts that element's sites, in the structure's order.", "The values with spin–orbit coupling rest on a further run, with no atom moved and the spins started along c. All the others leave it out. A small change in an actinide's spin doesn't show that the coupling matters little.", "A partly filled 5f shell has several states in r²SCAN, and a calculation can end in one that is up to 0.1 eV per atom above the lowest, with another gap and another ranking of the magnetic orders.", "The moments on neptunium are the spins alone, without the orbital moment, which opposes the spin and is usually as large or larger. The real moments on neptunium, and their order, may be quite different, or they may vanish.", "The fillings of the 5f orbitals in these states weren't compared, so some of the difference between them may not be a coupling of the spins.", "With moments on an open 5f shell, the gap in r²SCAN+rVV10 was typically one to two thirds of HSE06's in our tests, both without spin–orbit coupling, which may narrow them."], "caution": "Some of these results are doubtful; see the notes after them.", "structure": {"cell": {"a": 7.708, "b": 4.477, "c": 7.804, "beta": 108.93}, "sites": [["Na", "1a", 0, 0, 0], ["Na", "1e", 0.5, 0.5, 0], ["Ca", "1f", 0, 0.5, 0.5], ["Np", "1g", 0.5, 0, 0.5], ["Te", "2m", 0.2571, 0, 0.7363], ["Te", "2n", 0.2618, 0.5, 0.2635]], "relaxed_in": "r²SCAN+rVV10", "starting_structure": "a calculated one from the Alexandria database"}, "values": {"magnetic_order": "antiferromagnetic", "kind_of_order_is_decided_in_this_method": true, "net_moment_μB_per_formula_unit": 0.0, "site_moments_μB": {"Np": [3.29, -3.29], "Te1": [0.07, -0.07]}, "with_spin_orbit": {"sizes_of_spin_moments_μB": {"Np": 3.11}}, "without_it_on_the_same_k_points": {"sizes_of_spin_moments_μB": {"Np": 3.29}}, "list_of_orders": [{"order": "the ground state's order (spins opposed in all of the Np–Np pairs at 4.48 Å, all at 7.64 Å and all at 7.88 Å)", "energy_meV_per_magnetic_atom": -103}, {"order": "parallel spins", "energy_meV_per_magnetic_atom": 0}, {"order": "spins opposed in all of the Np–Np pairs at 4.48 Å, none at 7.64 Å and all at 7.88 Å", "energy_meV_per_magnetic_atom": 32}, {"order": "spins opposed in all of the Np–Np pairs at 4.48 Å, none at 7.64 Å and none at 7.88 Å", "energy_meV_per_magnetic_atom": 33}]}, "ground_state": {"method": "r²SCAN+rVV10", "program": "dft", "energy_above_hull_meV_per_atom": 17}, "notes_on_the_results": {"notes": ["By their coarse meshes of k-points, the list's energies can be several meV off.", "Spins are opposed in all of the Np–Np pairs at 4.48 Å. The spins form alternating (1 1 −1) layers, 3.7 Å apart.", "This is the lowest state found from eight collinear starts. The list's distances and energies, per Np, are from rougher runs with fewer k-points, on the structure relaxed from parallel spins. With the two compared states relaxed and with the full k-points, this state lies 104 meV per Np below parallel spins. The list leaves out further states, from +40 up. In the list, the state at 0 is a metal."]}}